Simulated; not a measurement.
{"formula": "CaSb2O4", "space_group": "P4_2/mbc", "property": "relaxed structure and formation energy", "method": {"name": "r²SCAN", "program": "dft", "known_error": "On oxides and halides in our tests, it missed measured formation enthalpies by 0.07 eV per atom and volumes by 1% on average. Its competing phases and elements may have used any of our builds. Put on one zero, their energies agreed within 0.13 meV per atom in nine of ten, but about one magnetic run in fifty ended in another state."}, "notes": ["A learned potential took the relaxation's first steps, and DFT finished it. No distortion of lower symmetry was looked for, except any that an order of spins or orbitals brings, so the crystal may be unstable against one.", "The values with spin–orbit coupling rest on a further run, with no atom moved. All the others leave it out.", "The hull is built from a list of measured and predicted phases of these elements, in the same method. Most of those were relaxed by a learned potential and then loosely by DFT, which in a few left the potential's cell as it was.", "A label such as O1 counts that element's sites, in the structure's order.", "The formation energy is relative to fcc Ca, rhombohedral Sb and O₂ molecules.", "The gap in r²SCAN is typically 20 to 30% too narrow, by our tests."], "structure": {"cell": {"a": 9.166, "c": 6.24}, "sites": [["Ca", "4d", 0, 0.5, 0.25], ["Sb", "8h", 0.1752, 0.184, 0], ["O", "8g", 0.1832, 0.6832, 0.25], ["O", "8h", 0.1449, 0.3906, 0]], "relaxed_in": "r²SCAN", "before_relaxation": {"source": "a guess, made by putting other elements into another crystal's structure, and relaxing or resizing it with learned potentials", "space_group": "P4_2/mbc", "cell": {"a": 9.136, "c": 6.27}, "sites": [["Ca", "4d", 0, 0.5, 0.25], ["Sb", "8h", 0.1749, 0.1843, 0], ["O", "8g", 0.1835, 0.6835, 0.25], ["O", "8h", 0.1449, 0.3922, 0]]}}, "values": {"formation_energy_eV_per_atom": -1.969, "energy_above_hull_meV_per_atom": 52, "cohesive_energy_eV_per_atom": 4.62, "band_gap_eV": 2.96, "gap_is_direct": true, "least_direct_gap_eV": 2.96, "density_g_per_cm3": 4.4, "volume_Å3_per_atom": 18.72, "magnetic_order": "none", "formation_energy_with_spin_orbit_eV_per_atom": -1.96, "band_gap_with_spin_orbit_eV": 2.94, "least_direct_gap_with_spin_orbit_eV": 2.94, "dimensions_of_bonding": 3, "is_polar": false, "nearest_neighbours_Å": {"Sb–O": 1.91, "Ca–O": 2.28}, "neighbours": {"Ca": "6 O (4 at 2.28 and 2 at 2.38 Å) [CaO₆ octahedron, angles 84 to 96°]", "Sb": "3 O (1 at 1.91 and 2 at 2.03 Å) [SbO₃ trigonal pyramid]", "O1": "2 Sb at 2.03 Å (126° apart) and 1 Ca at 2.38 Å", "O2": "1 Sb at 1.91 Å and 2 Ca at 2.28 Å"}, "shortest_distances_of_other_pairs_Å": {"Ca–Ca": 3.12, "Sb–Sb": 3.61, "Ca–Sb": 3.66}, "lowest_mixture_of_other_formulas": [{"formula": "Ca2Sb2O7", "space_group": "Imma", "share_of_atoms": 0.786, "formation_energy_eV_per_atom": -2.36, "structure_is_from": "the Materials Project"}, {"formula": "Sb2O3", "space_group": "Fd-3m", "share_of_atoms": 0.119, "formation_energy_eV_per_atom": -1.406, "structure_is_from": "the Materials Project"}, {"formula": "Sb", "share_of_atoms": 0.095}], "energy_above_that_mixture_meV_per_atom": 52}, "notes_on_the_results": {"notes": ["Through its 6 O, Ca shares edges with 2 Ca, and corners with 8 Sb. Through its 3 O, Sb shares corners with 4 Ca and 2 Sb (Sb–O–Sb 126°).", "Another structure of this formula, one built by analogy with a form of SrBi₂O₄, in space group C2/m, lies 50 meV per atom below the crystal. That structure has a formation energy of −2.019 eV per atom and 17.2 Å³ per atom, and is listed with 14 atoms in its primitive cell. On its own mesh of k-points, that structure's gap is 3.2 eV in r²SCAN.", "The relaxed crystal is itself among the listed phases, one built by analogy with a form of MgSb₂O₄.", "No moments survive from a start with parallel spins.", "The band gap is direct, at Γ."]}, "run_times": {"relaxation_and_ground_state": ["The learned potential PET-MAD, first guess at the structure, which DFT may not use (28 atoms): 10 s on 4 vCPUs (AMD EPYC).", "r²SCAN single point, 3 runs (28 atoms): from 27 s (16 k-points) to 57 s (72 k-points) on 4 vCPUs (Intel Xeon), summing to 2.3 min.", "r²SCAN relaxation (28 atoms, 16 k-points, 5 steps): 48 s on 4 vCPUs (Intel Xeon).", "r²SCAN single point with band energies (28 atoms, 16 k-points, bands at 58 k-points): 12 s on 16 vCPUs (AMD EPYC).", "r²SCAN single point with band energies (28 atoms, 16 k-points, bands at 5 k-points): 34 s on 4 vCPUs (Intel Xeon).", "r²SCAN+SOC single point with band energies, 2 runs (28 atoms, 16 k-points, bands at 10 k-points): 45 to 47 s each on 16 vCPUs (Intel Xeon).", "Together these used 43 vCPU-minutes."]}}